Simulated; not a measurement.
{"formula": "In8GaSn2", "space_group": "Immm", "property": "optical response and colour of a metal", "method": {"name": "r²SCAN", "program": "dft", "known_error": "In our tests on 21 metals, its reflectance near 633 nm missed the measured one by 4 percentage points in the median, but by 19 to 28 in copper, TiN and AuAl₂, and in an earlier test by 38 in VN."}, "notes": ["The spectrum is that of independent particles, without local fields or spin–orbit coupling. The free electrons' damping isn't calculated, but taken as 0.1 eV. The transitions between bands are smeared by 0.1 eV, and their lifetimes, which would smooth peaks and dips, are left out.", "A reflectance is a flat surface's at normal incidence, and the colour is that of its mirror reflection in daylight. They and ε are means over polarisations. The film is free-standing and has that mean ε, and the sunlight is AM1.5G. The sphere is far smaller than the wavelength, and a value for a range is a mean over photon energy.", "The lowest plasmon is taken as the first energy at which ε₁ rises through zero with an ε₂ under 2, or under 5 if that zero is sharp. The strongest peak of energy loss can lie far higher. Over 8 eV ε₁ often grazes zero, so the plasmon can be many eV wide, and another zero could have counted. Its energy hasn't been tested against measurement.", "The remaining notes are on the crystal's structure and ground state.", "r²SCAN puts grey tin, the reference for Sn, about 0.1 eV per atom too far below white tin, the metal (against the real difference in Mehl et al., arXiv:2010.07168). So a metal's formation energy can be about 0.1 eV too high for each Sn atom, as our fit to measured intermetallics also finds, with a wide scatter. That changes its energy above the hull only where elemental Sn is a competing phase."], "structure": {"cell": {"a": 4.932, "b": 8.971, "c": 13.251}, "sites": [["In", "4g", 0, 0.2786, 0], ["In", "4i", 0, 0, 0.1514], ["In", "8l", 0, 0.2364, 0.3466], ["Ga", "2b", 0, 0.5, 0.5], ["Sn", "4j", 0.5, 0, 0.317]], "relaxed_in": "r²SCAN", "starting_structure": "a calculated one from the Alexandria database"}, "values": {"unscreened_plasma_energy_of_free_electrons_eV": 6.56, "least_unscreened_plasma_energy_over_polarisations_eV": 6.41, "polarisation_of_plasmon_and_onset": "none, as they are those of the mean ε", "lowest_plasmon_eV": 11.58, "interband_onset_eV": null, "reflectance_percent": {"450 nm": 87, "550 nm": 87, "633 nm": 86, "650 nm": 86}, "permittivity_at_633_nm": {"ε1": -40, "ε2": 23}, "interband_ε2": {"0.5 eV": 230, "0.75 eV": 136, "1 eV": 87, "1.25 eV": 59, "1.5 eV": 41, "2 eV": 21, "3 eV": 6.4, "5 eV": 1.3}, "plasmonic_quality_−ε1/ε2_at_633_nm": 1.7, "colour_CIELAB": {"L*": 95, "a*": 0, "b*": 0, "C*": 0}, "sunlight_absorbed_by_an_opaque_piece_percent": 13, "daylight_through_a_10_nm_film_percent": 13, "width_of_hyperbolic_range_eV": 0.0, "absorption_of_a_small_sphere_in_water_um2_per_um3": {"400 to 700 nm": 4.6, "700 to 1350 nm": 1.2}, "mean_interband_ε2_from_800_to_2500_nm": 100}, "ground_state": {"method": "r²SCAN", "program": "dft", "energy_above_hull_meV_per_atom": 80, "magnetic_order": "none"}, "notes_on_the_results": {"notes": ["The free electrons' plasma energy is 6.56 eV (6.6 along a, 6.7 along b and 6.4 along c). With the transitions between bands, the lowest plasmon lies at 11.58 eV, where the mean ε₁ rises through zero and ε₂, with the free electrons' part, is 0.11.", "The mean ε₂ of the transitions between bands is already over 1 at 0.3 eV, the lowest energy that is looked at, so no onset is given. A clear window, in which it stays under 1 just above the plasmon, is looked for only where the plasmon lies under 5 eV.", "At 633 nm, depending on the polarisation, it reflects 88% along a, 86% along b and 85% along c, a contrast of 2 points by the unrounded values.", "The absorption of a small sphere of it in water has no strong, clear peak between 0.5 and 5 eV, but rises to 78 μm² per μm³ by 5 eV. The sphere's plasmon needs ε₁ near −3.5 and a small ε₂."]}, "run_times": {"this_property": ["r²SCAN single point with independent-particle optics (11 atoms, 288 k-points, 144-point k-mesh for the optics, 156 bands, k·p interpolation between the k-points): 2.4 min on 4 vCPUs (Intel Xeon)."]}}